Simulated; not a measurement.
{"title": "Si₂H₆(g) + H* → SiH₃* + SiH₄(g), at a surface P atom on H-covered GaP(001)-2×2", "sort": "exchange with a surface group", "process": "epitaxy on GaP from the vapour, or its doping, pretreatment or contamination", "equation": "Si₂H₆(g) + H* → SiH₃* + SiH₄(g)", "surface": "H-covered GaP(001)-2×2: rows of P dimers. One atom of each dimer bears H. The site is a surface P atom. In the equation, * marks a group on the surface.", "molecules": ["disilane"], "series": [{"series": "exchange with a surface group, as the reaction changes (crystal: GaP; face: (001)-2×2; cover of the other sites: H; at a surface P atom)", "what_changes": "the reaction", "here": "Si₂H₆(g) + H* → SiH₃* + SiH₄(g)"}, {"series": "exchange with a surface group, as the crystal changes (reaction: Si₂H₆(g) + H* → SiH₃* + SiH₄(g); face: (001)-2×2; cover of the other sites: H; at a surface P atom)", "what_changes": "the crystal", "here": "GaP"}], "method": {"slab": "The slab has 7 atomic layers, and was built at the bulk's r²SCAN+rVV10 lattice constants. Its lowest two layers are held, as is the underside's ending of H on three dangling bonds in four. The top's reconstruction and cover were chosen, and weren't tested against others. For this record DFT relaxed all but the 28 held atoms of the slab's 72 (Ga₂₄P₃₂H₁₆), in a periodic cell of 10.87 by 10.87 Å at 90° (1.18 nm²) that is 27.5 Å high. Any DFT that went into making the slab beforehand, as for its lattice constants, was done in our DFT code, another plane-wave PAW code.", "dft": "Plane-wave PAW DFT in VASP 6.6.1, with a cutoff of 500 eV, a 2×2 mesh of k-points shifted from Γ by 0.5 and 0.5 of a step, Gaussian smearing of 0.02 eV and a dipole correction. Each gas is one molecule in a box, at the same cutoff. The PAW datasets are VASP's Ga_d, H_GW, P_h and Si, whose projectors are applied in real space on slabs. Structures were converged on r²SCAN+rVV10's own forces, to 0.03 eV/Å unless a doubt says otherwise, by our optimiser, in which a learned potential only chooses the next point. Each energy is then a single point from a fresh start, with its total moment held at a whole number. Where a closed shell on a slab had orbitals that polarise easily, or a narrow gap, a start with opposed moments was tried too, and a triplet if that won, if the gap was narrow or, in r²SCAN+rVV10, if one atom had filled and empty levels close together. A molecule with a small gap was tried at other total moments. Other methods began from r²SCAN+rVV10's moments, and on a slab kept an open shell's total. The lowest state is given, and that search can miss a lower one. The values in HSE06-D3(BJ), rev-vdW-DF2 and RPBE are such single points on r²SCAN+rVV10's structures, and not those methods' own minima or saddles. RPBE has no dispersion term, so can put a state that dispersion binds, as it does a large adsorbed molecule, far too high. Short launches in RPBE start each run, seed its spins, and print the charges of r²SCAN+rVV10's orbitals, which they then hold still. Their energies and forces, of which VASP can warn, aren't used.", "search": "Paths were searched with the potential PET-MAD (PET-MAD-S 1.6, learned from r²SCAN without spin), with D3(BJ) added. From 2 choices of reacting atoms it relaxed 112 poses with the bonds half made, tried to climb from 17 of them to saddles, and drove the bonds from 10 other starts, and found 18 paths, repeats included. The choices were of these sorts: the molecule's Si atom bonds to the surface group's H atom, and the rest of the molecule stays on the surface; the molecule's Si atom gives one of its own H atoms to the leaving group, and takes the surface's. 5 of the lowest paths were then tried in DFT. The record gives one that runs downhill from the gas if there is one, and otherwise the lowest, preferring those without side reactions. Each saddle has a negative curvature in DFT, and was followed down on both sides. A lower path, or another reaction altogether, may exist. Any barrier between the gas and the path's start wasn't searched for in DFT.", "zero_point_terms": "They are harmonic, from the vibrations of 13 atoms at and around the reacting bonds, with all the others held. Each is for r²SCAN+rVV10's own states, and needn't suit a method whose value is between others. DFT's are from central differences of 0.03 Å, which soften the turning of an X–H, so that a free H₂'s or HF's reads up to about 200i cm⁻¹. "}, "known_errors": ["This sort of step hasn't been checked against measurements. Where 17 of our saddles' energies from the gas were set against experiments, mostly for small molecules on silicon and metals, r²SCAN+rVV10 was off by 0.38 eV on average (70% of their mean size), and too low in 16. On the same structures the error was 0.30 eV (55%) in rev-vdW-DF2, 0.28 eV (51%) in RPBE. These checks, and any counts of repeated searches, are from calculations in our DFT code, another code. On our DFT code's structures for 81 cases, VASP's barriers and energies differed from that code's by a mean 0.016 eV in r²SCAN+rVV10 (1.4% of their mean size), by 0.009 eV or less in HSE06-D3(BJ) and RPBE (under 1%), and by 0.031 eV in rev-vdW-DF2 (3%). In the 38 quickest of 64 cases that were repeated whole, r²SCAN+rVV10's values differed by a median 0.013 eV (1%). But three of those searches ended with another path or site, and had values up to fourfold, or 1.5 eV, apart.", "In 94 random steps of this kind, a second search with two to four times the tries found a path more than 0.1 eV lower, or one with no barrier, in 6, where barriers averaged 1.0 eV. Six slower ones hadn't ended, and neither search can find a mechanism that wasn't among its routes.", "In our DFT code, a finer k-mesh moved barriers and reaction energies by under 0.01 eV on average (under 1%), and by 0.17 eV at most.", "Energies are electronic ones, extrapolated to no smearing, with no zero-point, thermal or entropy terms and no spin–orbit coupling. They hold for this slab and coverage, and the slab's size wasn't varied for this case."], "reacting_bonds": {"site_and_mechanism": "the molecule's Si atom bonds to the surface group's H atom, and the rest of the molecule stays on the surface", "bonds_to_form": ["Si74–H71"], "bonds_to_break": ["Si73–Si74", "P4–H71"], "pairs_that_the_search_drew_together": ["Si73–P4"]}, "outcome": "One saddle was found on the path.", "values": [{"quantity": "barrier", "definition": "The energy of the saddle less that of the adsorbed complex. The path itself starts 0.21 eV above the latter, and no barrier between those two was calculated.", "eV": {"r²SCAN+rVV10": 1.78, "HSE06-D3(BJ)": 1.86, "rev-vdW-DF2": 1.67, "RPBE": 1.6}, "agreement": "The slab's 3 methods with dispersion span 0.19 eV, or 11% of r²SCAN+rVV10's value.", "zero_point_term_to_add_eV": {"r²SCAN+rVV10": -0.11}}, {"quantity": "saddle's energy from the gas", "definition": "The energy of the saddle less that of the reactants apart. It's negative where the saddle lies below the gas's level.", "eV": {"r²SCAN+rVV10": 1.31, "HSE06-D3(BJ)": 1.19, "rev-vdW-DF2": 1.21, "RPBE": 1.96}, "agreement": "The slab's 3 methods with dispersion agree on the sign, and span 0.12 eV, or 9% of r²SCAN+rVV10's value. RPBE, without dispersion, has the same sign as r²SCAN+rVV10.", "zero_point_term_to_add_eV": {"r²SCAN+rVV10": -0.08}}, {"quantity": "reverse barrier", "definition": "The energy of the saddle less that of the path's end.", "eV": {"r²SCAN+rVV10": 1.25, "HSE06-D3(BJ)": 1.27, "rev-vdW-DF2": 1.23, "RPBE": 1.4}, "agreement": "The slab's 3 methods with dispersion span 0.04 eV, or 3% of r²SCAN+rVV10's value.", "zero_point_term_to_add_eV": {"r²SCAN+rVV10": -0.08}}, {"quantity": "largest rise", "definition": "Each method's own largest rise from one state to a later one, between the reactants and the products, among the states that it calculated. In r²SCAN+rVV10 it's from the adsorbed complex to the saddle.", "eV": {"r²SCAN+rVV10": 1.78, "HSE06-D3(BJ)": 1.86, "rev-vdW-DF2": 1.67, "RPBE": 1.96}, "agreement": "The slab's 3 methods with dispersion span 0.19 eV, or 11% of r²SCAN+rVV10's value.", "zero_point_term_to_add_eV": {"r²SCAN+rVV10": -0.11}}, {"quantity": "adsorption energy", "definition": "The energy of the adsorbed complex less that of the reactants apart. It's negative where the gas binds, before it reacts. Only places near the reacting sites were searched.", "eV": {"r²SCAN+rVV10": -0.46, "HSE06-D3(BJ)": -0.67, "rev-vdW-DF2": -0.46, "RPBE": 0.36}, "agreement": "The slab's 3 methods with dispersion agree on the sign, and span 0.21 eV, or 46% of r²SCAN+rVV10's value. RPBE, without dispersion, has the opposite sign to r²SCAN+rVV10.", "zero_point_term_to_add_eV": {"r²SCAN+rVV10": 0.03}}, {"quantity": "reaction energy", "definition": "The energy of the products apart less that of the reactants apart. It's negative where the step releases energy. The surface after was relaxed from this path's end, and may not be in its lowest form.", "eV": {"r²SCAN+rVV10": 0.26, "HSE06-D3(BJ)": 0.21, "rev-vdW-DF2": 0.19, "RPBE": 0.47}, "agreement": "The slab's 3 methods with dispersion agree on the sign, and span 0.07 eV, or 27% of r²SCAN+rVV10's value. RPBE, without dispersion, has the same sign as r²SCAN+rVV10.", "zero_point_term_to_add_eV": {"r²SCAN+rVV10": -0.03}}, {"quantity": "reaction energy to the lowest product found", "definition": "The same equation's energy, to the lowest product of a separate search over sites and conformers, which a learned potential proposed and DFT relaxed. No path to that product was calculated. This case's series take this value. In it P4 is bonded to Si73, P5, Ga14 and Ga12; P5 is bonded to P4, Ga16 and Ga13; Si73 is bonded to H79, H80, H78 and P4.", "eV": {"r²SCAN+rVV10": -0.45, "HSE06-D3(BJ)": -0.54, "rev-vdW-DF2": -0.47, "RPBE": -0.19}, "agreement": "The slab's 3 methods with dispersion agree on the sign, and span 0.09 eV, or 20% of r²SCAN+rVV10's value. RPBE, without dispersion, has the same sign as r²SCAN+rVV10."}, {"quantity": "reaction energy before anything leaves", "definition": "The energy of the path's end less that of the reactants apart.", "eV": {"r²SCAN+rVV10": 0.06, "HSE06-D3(BJ)": -0.09, "rev-vdW-DF2": -0.02, "RPBE": 0.56}, "agreement": "The slab's 3 methods with dispersion disagree on the sign, and span 0.15 eV. RPBE, without dispersion, has the same sign as r²SCAN+rVV10.", "zero_point_term_to_add_eV": {"r²SCAN+rVV10": 0.0}}, {"quantity": "desorption energy of what leaves", "definition": "The energy of the products apart less that of the path's end. It includes the surface's relaxation afterwards, and no barrier to it was searched for.", "eV": {"r²SCAN+rVV10": 0.2, "HSE06-D3(BJ)": 0.29, "rev-vdW-DF2": 0.2, "RPBE": -0.09}, "agreement": "The slab's 3 methods with dispersion agree on the sign, and span 0.09 eV, or 45% of r²SCAN+rVV10's value. RPBE, without dispersion, has the opposite sign to r²SCAN+rVV10.", "zero_point_term_to_add_eV": {"r²SCAN+rVV10": -0.03}}], "rate_constants": {"about": "log₁₀ of rates in s⁻¹ over one saddle at one site, by harmonic transition-state theory. Each takes its method's energies, and r²SCAN+rVV10's quantum vibrations of the atoms that the zero-point terms cover, with those under 50 cm⁻¹ raised to that. The spread is that of the methods with dispersion. It isn't the whole error, since tunnelling, other paths, anharmonic motion and the other atoms' entropy are left out. None is given where a barrier is too low for the theory, or from a molecule that the method binds by under 3kT. They haven't been checked against measurements, and aren't rates of growth or etching.", "tables": [{"of": "From the gas over the saddle. It's for a free site and an ideal gas at 1 Torr, and holds while adsorbed molecules mostly desorb again. None is given where they would mostly fill the site. ", "rates": [{"celsius": 400, "log10_per_second": {"r²SCAN+rVV10": -7.0, "HSE06-D3(BJ)": -6.0, "rev-vdW-DF2": -6.2, "RPBE": -11.8}, "spread_in_decades": 1.0}, {"celsius": 550, "log10_per_second": {"r²SCAN+rVV10": -5.1, "HSE06-D3(BJ)": -4.3, "rev-vdW-DF2": -4.5, "RPBE": -9.1}, "spread_in_decades": 0.8}, {"celsius": 700, "log10_per_second": {"r²SCAN+rVV10": -3.8, "HSE06-D3(BJ)": -3.1, "rev-vdW-DF2": -3.2, "RPBE": -7.1}, "spread_in_decades": 0.7}]}, {"of": "From the adsorbed complex over the saddle. The molecule can desorb instead, so this doesn't rank gases by how readily they react. ", "rates": [{"celsius": 400, "log10_per_second": {"r²SCAN+rVV10": 0.2, "HSE06-D3(BJ)": -0.4, "rev-vdW-DF2": 1.0, "RPBE": null}, "spread_in_decades": 1.4}, {"celsius": 550, "log10_per_second": {"r²SCAN+rVV10": 2.6, "HSE06-D3(BJ)": 2.1, "rev-vdW-DF2": 3.2, "RPBE": null}, "spread_in_decades": 1.1}, {"celsius": 700, "log10_per_second": {"r²SCAN+rVV10": 4.2, "HSE06-D3(BJ)": 3.8, "rev-vdW-DF2": 4.7, "RPBE": null}, "spread_in_decades": 0.9}]}, {"of": "Backwards from the path's end over the saddle. The molecule can desorb instead, so this doesn't rank gases by how readily they react.", "rates": [{"celsius": 400, "log10_per_second": {"r²SCAN+rVV10": null, "HSE06-D3(BJ)": 2.6, "rev-vdW-DF2": null, "RPBE": null}}, {"celsius": 550, "log10_per_second": {"r²SCAN+rVV10": null, "HSE06-D3(BJ)": 4.3, "rev-vdW-DF2": null, "RPBE": null}}, {"celsius": 700, "log10_per_second": {"r²SCAN+rVV10": null, "HSE06-D3(BJ)": 5.4, "rev-vdW-DF2": null, "RPBE": null}}]}]}, "notes": ["HSE06-D3(BJ)'s exact exchange is on VASP's coarser grid (PRECFOCK = Fast). "], "states": {"about": "All of these are r²SCAN+rVV10's, unless a key names another method. An atom's number is its place in the cell, and a bonded neighbour is any atom within about 1.3 times the sum of the covalent radii, which at a saddle can be a mere contact. Energies count from the surface before the step, with any arriving gas far away. An imaginary wavenumber is from DFT's curvature along a direction that the optimiser's model gave, so its size is roughly a lower limit. Stiff vibrations are the harmonic ones above 1300 cm⁻¹, of the atoms around the reacting bonds alone. A slab's gap and edges are those of the whole thin slab at its k-points, surface states and underside included, so they aren't the material's own. Those points omit Γ, so they can overstate even the slab's gap, and serve only to compare states. Where a molecule has no bound empty level, its LUMO is a state of its box. The dipole is the whole cell's, and is positive where its positive end is on top. Bader's charges are left out where their basins were doubtful, and on a slab with covalent bonds between like atoms, where their signs can mislead. Hirshfeld's are on another scale, and are usually several times smaller. ", "in_order": [{"state": "the surface before the step", "is": "a minimum", "lengths_Å": {"P4–H71": 1.41}, "stiff_vibrations_per_cm": [2399], "bonded_neighbours_Å": {"P4": "H71 1.41, P5 2.24, Ga14 2.42, Ga12 2.42", "H71": "P4 1.41"}, "hirshfeld_charges_e": {"P4": 0.01, "H71": 0.0}, "gap_eV": {"r²SCAN+rVV10": 1.89, "HSE06-D3(BJ)": 2.46}, "band_edges_from_the_vacuum_eV": {"r²SCAN+rVV10": {"highest_filled": -5.05, "lowest_empty": -3.16}, "HSE06-D3(BJ)": {"highest_filled": -5.36, "lowest_empty": -2.9}}, "dipole_e_Å": -0.24}, {"state": "the arriving gas", "is": "a molecule of Si₂H₆", "lengths_Å": {"Si73–Si74": 2.33}, "stiff_vibrations_per_cm": [2206, 2213, 2216, 2217, 2226, 2227], "bonded_neighbours_Å": {"Si73": "H78 1.48, H79 1.48, H80 1.48, Si74 2.33", "Si74": "H77 1.48, H75 1.48, H76 1.48, Si73 2.33"}, "hirshfeld_charges_e": {"Si73": 0.22, "Si74": 0.22}, "homo_lumo_gap_eV": {"r²SCAN+rVV10": 7.19, "HSE06-D3(BJ)": 7.48}}, {"state": "the adsorbed complex", "is": "a minimum off the path, the lowest that was found with the gas whole, which may lie at another site", "energy_eV": -0.46, "lengths_Å": {"Si73–Si74": 2.35, "Si74–P1": 3.54, "Si73–P1": 3.55}, "stiff_vibrations_per_cm": [2174, 2184, 2194, 2202, 2217, 2223, 2399], "bonded_neighbours_Å": {"P1": "P3 2.24, Ga9 2.37, Ga12 2.37", "Si73": "H78 1.48, H79 1.49, H80 1.49, Si74 2.35", "Si74": "H76 1.48, H75 1.49, H77 1.49, Si73 2.35"}, "hirshfeld_charges_e": {"P1": -0.1, "Si73": 0.19, "Si74": 0.19}, "gap_eV": {"r²SCAN+rVV10": 1.89, "HSE06-D3(BJ)": 2.46}, "dipole_e_Å": -0.21}, {"state": "the path's start", "is": "a minimum", "energy_eV": -0.25, "lengths_Å": {"Si74–H71": 2.73, "Si73–Si74": 2.34, "P4–H71": 1.41, "Si73–P4": 4.13}}, {"state": "the saddle", "is": "a saddle", "energy_eV": 1.31, "lengths_Å": {"Si74–H71": 1.69, "Si73–Si74": 2.78, "P4–H71": 1.87, "Si73–P4": 3.83}, "angles_deg": {"Si73–Si74–H71": 60, "P4–H71–Si74": 152}, "imaginary_wavenumber_per_cm": 775, "stiff_vibrations_per_cm": [1363, 2131, 2145, 2198, 2213, 2227, 2256], "bonded_neighbours_Å": {"P4": "P5 2.26, Ga14 2.38, Ga12 2.38", "H71": "Si74 1.69", "Si73": "H80 1.48, H78 1.48, H79 1.49, P2 2.44, Si74 2.78", "Si74": "H75 1.49, H77 1.49, H76 1.50, H71 1.69, Si73 2.78"}, "hirshfeld_charges_e": {"P4": -0.06, "H71": -0.04, "Si73": 0.24, "Si74": 0.19}, "gap_eV": {"r²SCAN+rVV10": 1.76, "HSE06-D3(BJ)": 2.24}, "dipole_e_Å": -0.27, "other_bonds_since_the_reactants": "P2–Si73 formed"}, {"state": "the path's end", "is": "a minimum", "energy_eV": 0.06, "lengths_Å": {"Si74–H71": 1.48, "Si73–Si74": 4.65, "P4–H71": 3.26, "Si73–P4": 5.26}, "stiff_vibrations_per_cm": [2201, 2217, 2220, 2231, 2236, 2242, 2245], "bonded_neighbours_Å": {"P4": "P5 2.28, Ga14 2.37, Ga12 2.37", "H71": "Si74 1.48", "Si73": "H79 1.48, H80 1.48, H78 1.48, P2 2.24", "Si74": "H71 1.48, H75 1.48, H76 1.48, H77 1.49"}, "hirshfeld_charges_e": {"P4": -0.13, "H71": -0.08, "Si73": 0.27, "Si74": 0.25}, "gap_eV": {"r²SCAN+rVV10": 1.82, "HSE06-D3(BJ)": 2.35}, "dipole_e_Å": -0.22, "other_bonds_since_the_reactants": "P2–Si73 formed"}, {"state": "the surface after the step", "is": "a minimum", "lengths_Å": {"Si73–P4": 5.25}, "stiff_vibrations_per_cm": [2215, 2235, 2238], "bonded_neighbours_Å": {"P4": "P5 2.28, Ga14 2.37, Ga12 2.37", "Si73": "H80 1.48, H79 1.48, H78 1.48, P2 2.24"}, "hirshfeld_charges_e": {"P4": -0.17, "Si73": 0.27}, "gap_eV": {"r²SCAN+rVV10": 1.83, "HSE06-D3(BJ)": 2.35}, "band_edges_from_the_vacuum_eV": {"r²SCAN+rVV10": {"highest_filled": -4.86, "lowest_empty": -3.03}, "HSE06-D3(BJ)": {"highest_filled": -5.14, "lowest_empty": -2.78}}, "dipole_e_Å": -0.15, "other_bonds_since_the_reactants": "P2–Si73 formed"}, {"state": "the leaving gas", "is": "a molecule of SiH₄", "lengths_Å": {"Si74–H71": 1.48}, "stiff_vibrations_per_cm": [2232, 2241, 2243, 2244], "bonded_neighbours_Å": {"H71": "Si74 1.48", "Si74": "H77 1.48, H71 1.48, H75 1.48, H76 1.48"}, "hirshfeld_charges_e": {"H71": -0.07, "Si74": 0.29}, "homo_lumo_gap_eV": {"r²SCAN+rVV10": 8.74, "HSE06-D3(BJ)": 9.01}}]}, "structures": {"about": "Positions in Å of the reacting groups and the atoms that hold them, with the vacuum along +z. The slab is periodic in its plane, so two bonded atoms may be printed a cell apart. The minima and saddles are r²SCAN+rVV10's.", "the path's start": "P2 10.11 0.85 15.16; P4 6.18 4.78 14.85; P5 4.62 6.35 15.14; Ga12 5.27 2.82 13.74; Ga14 8.12 5.69 13.73; H71 6.50 4.48 16.19; Si73 8.28 2.55 17.61; Si74 6.81 3.90 18.84; H75 5.40 3.56 18.51; H76 7.03 3.68 20.29; H77 7.03 5.34 18.53; H78 8.09 1.13 17.98; H79 8.03 2.71 16.15; H80 9.68 2.96 17.90", "the saddle": "P2 10.05 0.91 14.95; P4 6.29 4.66 15.01; P5 4.70 6.26 15.22; Ga12 5.32 2.89 13.76; Ga14 8.06 5.65 13.75; H71 7.04 3.93 16.55; Si73 8.76 2.19 16.58; Si74 7.09 3.70 18.22; H75 5.70 3.21 18.41; H76 7.94 2.99 19.23; H77 7.17 5.14 18.55; H78 8.08 1.09 17.28; H79 8.21 2.71 15.30; H80 9.85 2.93 17.24", "the path's end": "P2 10.14 0.81 14.86; P4 6.28 4.67 15.18; P5 4.68 6.28 15.21; Ga12 5.36 2.96 13.82; Ga14 7.98 5.61 13.82; H71 7.11 6.35 17.85; Si73 9.71 1.14 17.03; Si74 7.86 5.19 18.38; H75 6.95 4.07 18.69; H76 8.89 4.74 17.41; H77 8.55 5.59 19.63; H78 9.48 -0.18 17.67; H79 8.49 1.98 17.08; H80 10.86 1.82 17.67"}, "run_times": ["relaxations with the learned potential PET-MAD and D3(BJ) (72 atoms): 32 s on 8 vCPUs (AMD EPYC).", "search for the step's paths with the learned potential PET-MAD and D3(BJ), 2 runs (80 atoms): 1,488 to 2,220 s each on 16 vCPUs (AMD EPYC, Intel Xeon).", "r²SCAN+rVV10 relaxation in VASP, with the learned potential PET-MAD choosing the steps (72 atoms): 2,016 s on 16 vCPUs (AMD EPYC).", "r²SCAN+rVV10 single point in VASP, after a rough start in RPBE, 20 runs (72 to 80 atoms): 311 to 701 s each on 32 vCPUs (AMD EPYC, Intel Xeon).", "r²SCAN+rVV10 relaxation of a molecule in VASP, with the learned potential PET-MAD choosing the steps, 3 runs (5 to 8 atoms): 65 to 140 s each on 8 vCPUs (AMD EPYC).", "r²SCAN+rVV10 single point of a molecule in VASP, after a rough start in RPBE, 3 runs (5 to 8 atoms): 128 to 143 s each on 8 vCPUs (AMD EPYC).", "r²SCAN+rVV10 search for saddles and their ends in VASP, with the learned potential PET-MAD choosing the steps, 2 runs (80 atoms): 13,330 to 14,625 s each on 32 vCPUs (AMD EPYC).", "r²SCAN+rVV10 relaxation in VASP, with the learned potential PET-MAD choosing the steps, 13 runs (75 to 80 atoms): 614 to 1,215 s each on 32 vCPUs (AMD EPYC, Intel Xeon).", "rev-vdW-DF2 single point of a molecule in VASP, after a rough start in RPBE, 3 runs (5 to 8 atoms): 43 to 50 s each on 8 vCPUs (AMD EPYC).", "RPBE single point of a molecule in VASP, after a rough start in RPBE, 3 runs (5 to 8 atoms): 23 to 28 s each on 8 vCPUs (AMD EPYC).", "HSE06-D3(BJ) single point of a molecule in VASP, after a rough start in RPBE, 3 runs (5 to 8 atoms): 31 to 38 s each on 8 vCPUs (AMD EPYC).", "rev-vdW-DF2 single point in VASP, after a rough start in RPBE (72 atoms): 293 s on 16 vCPUs (Intel Xeon).", "RPBE single point in VASP, after a rough start in RPBE (72 atoms): 242 s on 16 vCPUs (Intel Xeon).", "HSE06-D3(BJ) single point in VASP, after a rough start in RPBE, 10 runs (72 to 80 atoms): 959 to 2,698 s each on 32 vCPUs (AMD EPYC, Intel Xeon).", "rev-vdW-DF2 single point in VASP, after a rough start in RPBE, 9 runs (75 to 80 atoms): 198 to 904 s each on 32 vCPUs (AMD EPYC, Intel Xeon).", "RPBE single point in VASP, after a rough start in RPBE, 9 runs (75 to 80 atoms): 163 to 257 s each on 32 vCPUs (AMD EPYC, Intel Xeon).", "r²SCAN+rVV10 force constants by finite differences in VASP, 10 runs (72 to 80 atoms): 3,985 to 19,842 s each on 32 vCPUs (AMD EPYC, Intel Xeon).", "r²SCAN+rVV10 force constants by finite differences in VASP, 3 runs (5 to 8 atoms): 972 to 2,123 s each on 8 vCPUs (AMD EPYC).", "search for the lowest product with the learned potential PET-MAD and D3(BJ), 2 runs (80 atoms): 123 to 136 s each on 16 vCPUs (Intel Xeon)."]}